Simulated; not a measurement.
{"formula": "AgNi(CO3)2", "space_group": "C2/c", "property": "relaxed structure and formation energy", "method": {"name": "r²SCAN+U (U = 2.4 eV on Ni)", "program": "dft", "known_error": "On oxides and halides with a U in our tests, it missed measured formation enthalpies by 0.03 eV per atom and volumes by 1% on average. Its competing phases and elements may have used any of our builds. Put on one zero, their energies agreed within 0.13 meV per atom in nine of ten, but about one magnetic run in fifty ended in another state."}, "notes": ["A learned potential took the relaxation's first steps, and DFT finished it. No distortion of lower symmetry was looked for, except any that an order of spins or orbitals brings, so the crystal may be unstable against one.", "The hull is built from a list of measured and predicted phases of these elements, in the same method. Most of those were relaxed by a learned potential and then loosely by DFT, which in a few left the potential's cell as it was.", "The energies of the metals with a U, and of O₂, F₂ and Cl₂, each have a shift that is fitted to measured formation enthalpies.", "A label such as O1 counts that element's sites, in the structure's order.", "Our list of phases has no other structure of this formula, so none was compared.", "Its gap is called direct or indirect in the zone of the magnetic cell, which is twice as large as the crystal's primitive cell and folds its bands.", "r²SCAN+U can choose the wrong magnetic order, or give one to a crystal that really has none."], "caution": "Some of these results are doubtful; see the notes after them.", "structure": {"cell": {"a": 7.752, "b": 9.583, "c": 5.886, "beta": 105.93}, "sites": [["Ag", "4e", 0, 0.1214, 0.25], ["Ni", "4e", 0, 0.5891, 0.25], ["C", "8f", 0.2448, 0.1501, 0.7518], ["O", "8f", 0.1181, 0.4148, 0.1156], ["O", "8f", 0.1285, 0.0758, 0.6067], ["O", "8f", 0.2259, 0.2824, 0.7582]], "relaxed_in": "r²SCAN+U (U = 2.4 eV on Ni)", "before_relaxation": {"source": "a calculated one from the Alexandria database", "space_group": "C2/c", "cell": {"a": 7.845, "b": 9.765, "c": 5.979, "beta": 106.1}, "sites": [["Ag", "4e", 0, 0.1195, 0.25], ["Ni", "4e", 0, 0.5901, 0.25], ["C", "8f", 0.2454, 0.1485, 0.7531], ["O", "8f", 0.1176, 0.415, 0.1135], ["O", "8f", 0.13, 0.0737, 0.6089], ["O", "8f", 0.2251, 0.2794, 0.7566]]}}, "values": {"formation_energy_eV_per_atom": -1.174, "energy_above_hull_meV_per_atom": 82, "band_gap_eV": 0.49, "gap_is_direct": false, "least_direct_gap_eV": 0.54, "density_g_per_cm3": 4.53, "volume_Å3_per_atom": 10.51, "magnetic_order": "antiferromagnetic", "kind_of_order_is_decided_in_this_method": true, "net_moment_μB_per_formula_unit": 0.0, "dimensions_of_bonding": 3, "is_polar": false, "nearest_neighbours_Å": {"C–O": 1.28, "Ni–O": 2.09, "Ag–O": 2.11}, "neighbours": {"Ag": "6 O (2 at 2.11, 2 at 2.33 and 2 at 2.40 Å)", "Ni": "6 O (2 at 2.09, 2 at 2.13 and 2 at 2.16 Å)", "C": "3 O (2 at 1.28 and 1 at 1.29 Å)", "O1": "1 C at 1.29 Å and 2 Ni at 2.09 and 2.16 Å", "O2": "1 C at 1.28 Å and 2 Ag at 2.11 and 2.40 Å", "O3": "1 C at 1.28 Å, 1 Ni at 2.13 Å and 1 Ag at 2.33 Å"}, "shortest_distances_of_other_pairs_Å": {"Ni–Ni": 3.4, "Ag–Ag": 3.75, "Ag–Ni": 3.89}, "lowest_mixture_of_other_formulas": [{"formula": "AgCO3", "space_group": "C2/c", "share_of_atoms": 0.5, "formation_energy_eV_per_atom": -1.004, "structure_is_from": "the Materials Project"}, {"formula": "NiCO3", "space_group": "R-3c", "share_of_atoms": 0.5, "formation_energy_eV_per_atom": -1.506, "structure_is_from": "the Materials Project"}], "energy_above_that_mixture_meV_per_atom": 82}, "notes_on_the_results": {"notes": ["Through its 6 O, Ag shares edges with 2 Ag, and corners with 2 Ni and 6 C. Through its 6 O, Ni shares edges with 2 Ni, and corners with 2 Ag and 6 C. Through its 3 O, C shares corners with 3 Ag and 3 Ni.", "The formation energy is relative to fcc Ag, Ni's fitted energy, graphite and O₂'s fitted energy.", "Occupations of the d shells' natural orbitals, out of 1 for each spin, with U = 2.4 eV on Ni: Ni, majority 1.00 × 4, 0.99 and minority 1.00 × 3, 0.12, 0.11.", "The crystal has moments on Ag, which has no U, and in our tests on such compounds the gap in r²SCAN+U was typically a third of HSE06's."]}, "run_times": {"relaxation_and_ground_state": ["The learned potential PET-OMat, first guess at the structure, which DFT may not use (20 atoms): 7 s on 4 vCPUs (Intel Xeon).", "r²SCAN+U single point, 2 runs (20 atoms, 40 k-points, spin-polarised): 19 to 24 s each on 4 vCPUs (AMD EPYC).", "r²SCAN+U single point, 29 runs: from 7 s (20 atoms, 144 k-points, light settings) to 68 s (20 atoms, 420 k-points, spin-polarised) on 16 vCPUs (AMD EPYC), summing to 12 min.", "r²SCAN+U search for the lowest filling of the orbitals (20 atoms, 12 k-points, spin-polarised, light settings): 64 s on 4 vCPUs (AMD EPYC).", "r²SCAN+U relaxation, 3 runs (spin-polarised, 7 steps): from 38 s (20 atoms, 96 k-points) to 1.9 min (20 atoms, 200 k-points) on 16 vCPUs (AMD EPYC), summing to 3.6 min.", "r²SCAN+U single point with band energies, 3 runs (40 atoms, 90 k-points, spin-polarised): from 47 s (bands at 22 k-points) to 1.7 min (bands at 128 k-points) on 16 vCPUs (AMD EPYC), summing to 3.7 min.", "Together these used 5.3 vCPU-hours."]}}